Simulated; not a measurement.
{"formula": "CrMn2Ru5", "space_group": "Cm", "property": "Mössbauer parameters", "of": {"nucleus": "99Ru"}, "method": {"name": "r²SCAN", "program": "dft", "known_error": "In our tests its isomer shifts missed 11 measured ones by 0.06 mm/s on average, of a range of 1.9."}, "notes": ["The parameters are for atoms at rest. Velocities are for the γ ray of 89.4 keV. The coupling is eQVzz, for the excited level's tabulated quadrupole moment Q of +231 mb (Stone, IAEA, INDC(NDS)-0833, 2021). A site's number counts its element's sites in the structure's order.", "The hyperfine field rests on the calculated magnetic order, leaves out its orbital and dipolar parts, which can be as large, and isn't given as a value. In our tests on two oxides, with parallel spins, it was 0.9 and 2.9 times the measured one.", "The isomer shift is against Ru metal, from the density at the nucleus by a straight line that is fitted to the measured shifts of 11 sites. Four of those are complex ions, which we calculated in salts of our own choice. We haven't compared this nucleus's calculated couplings with measured ones.", "The gradients are those of the magnetic state, whose order, uneven filling of the orbitals or slight distortion can give a site a gradient or an asymmetry that the structure's symmetry forbids.", "The remaining notes are on the crystal's structure and ground state.", "r²SCAN puts the magnetic metals Cr, Fe and Co too low in energy beside many of their compounds, so one that has been made can seem unstable, most of all where that element is among its competing phases.", "r²SCAN can give a metal moments that are too large, or that the real one lacks, and can choose the wrong order."], "caution": "The crystal's structure or ground state is in some doubt; see the notes after the results.", "values": {"sites": {"Ru1": {"isomer_shift_mm_per_s": 0.09, "quadrupole_coupling_mm_per_s": -0.13, "Vzz_1e21_V_per_m2": -1.62, "asymmetry": 0.49, "Vzz_axis": "at 37° to its shortest bond (to Cr)", "contact_hyperfine_field_T": null}, "Ru2": {"isomer_shift_mm_per_s": 0.01, "quadrupole_coupling_mm_per_s": -0.11, "Vzz_1e21_V_per_m2": -1.37, "asymmetry": 0.74, "Vzz_axis": "at 73° to its shortest bond (to Ru)", "contact_hyperfine_field_T": null}, "Ru3": {"isomer_shift_mm_per_s": 0.02, "quadrupole_coupling_mm_per_s": -0.12, "Vzz_1e21_V_per_m2": -1.52, "asymmetry": 0.32, "Vzz_axis": "at 83° to its shortest bond (to Ru)", "contact_hyperfine_field_T": null}}, "mean_isomer_shift_mm_per_s": 0.03}, "structure": {"cell": {"a": 8.575, "b": 5.413, "c": 6.311, "beta": 132.83}, "sites": [["Cr", "2a", 0, 0, 0], ["Mn", "2a", 0.0832, 0, 0.6657], ["Mn", "2a", 0.5043, 0, 0.0017], ["Ru", "2a", 0.5907, 0, 0.6686], ["Ru", "4b", 0.2502, 0.249, 0.4958], ["Ru", "4b", 0.3365, 0.25, 0.1674]], "relaxed_in": "r²SCAN", "starting_structure": "a calculated one from the Alexandria database"}, "ground_state": {"method": "r²SCAN", "program": "dft", "energy_above_hull_meV_per_atom": 77, "magnetic_order": "antiferromagnetic"}, "notes_on_the_results": {"notes": ["At Ru1 the calculation gives a contact hyperfine field of size 3.7 T.", "At Ru2 the calculation gives a contact hyperfine field of size 2.4 T.", "At Ru3 the calculation gives a contact hyperfine field of size 3.2 T.", "By Löwdin's projections, Ru1's d orbitals hold 7.26 electrons, and dxy + dx²−y² − (dxz + dyz)/2 − dz² is −0.01, with z along the axis of Vzz; Ru2's d orbitals hold 7.35 electrons, and dxy + dx²−y² − (dxz + dyz)/2 − dz² is −0.04, with z along the axis of Vzz; Ru3's d orbitals hold 7.35 electrons, and dxy + dx²−y² − (dxz + dyz)/2 − dz² is +0.05, with z along the axis of Vzz. These counts move charge from anions to cations, so they compare only between sites with like neighbours, and to about 0.03 electron. A positive imbalance makes Vzz more positive, but uneven p orbitals, which aren't counted, often outweigh it.", "The remaining notes are on the crystal's structure and ground state.", "The ground state leaves out spin–orbit coupling, which is strong on Ru, and can change or remove the moments, and with them the order and any gap."]}, "run_times": {"this_property": ["r²SCAN single point with electric field gradients, 2 runs (16 atoms, spin-polarised): 91 s (405 k-points) and 2.9 min (1,000 k-points) on 16 vCPUs (AMD EPYC).", "r²SCAN single point (16 atoms, 405 k-points, spin-polarised): 1.7 min on 16 vCPUs (AMD EPYC).", "Together these used 98 vCPU-minutes."]}}